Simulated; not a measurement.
{"formula": "C10H20O2", "space_group": "P2_1", "property": "orbital make-up of the electronic states", "method": {"name": "r²SCAN+rVV10, with Löwdin's projections of the states", "program": "our DFT code", "known_error": "In our tests on 61 crystals, our DFT code and VASP agreed within 0.05 eV on a centre and 1 point on a share nine times in ten, but another choice of orbitals often changes a share by 10 to 60% of itself, and typically moves a centre by 0.1 eV, or by 0.3 for an early metal's d and 0.7 for a metal's p."}, "notes": ["Our DFT code projects the states on free atoms' orbitals, made orthogonal by Löwdin's method, and our own script averages over energy, so counts and shares are approximate.", "A shell's centre is the mean energy of the middle 80% of its filled states, over all its element's atoms, and its marks are the means around their 10% and 90% points. Its count includes its share of the bonds, so a formally empty shell has one too.", "What a shell has below the lowest energy that is counted, as in the 2s bands of N, O and F, is left out, so its count can be short.", "Energies are from the valence-band top, and states are counted down to −12 eV. A shell may have gaps between its marks, so its centre is a mean and needn't be a level. Weight in a distant band can pull a mark far out, and the centre too.", "The shares of the highest filled and the lowest empty state are means over any states that are degenerate with them. Those within 0.3 eV can differ, since a flatter band nearby can outweigh that state.", "The rest of the states lies in shells that aren't named, such as most elements' outer s, or in no orbital, as between the atoms.", "The remaining notes are on the crystal's structure and ground state.", "In a crystal of molecules, the gap in r²SCAN+rVV10 was typically 35 to 45% narrower than by G₀W₀ in our tests."], "values": {"filled_shells": {"C 2p": {"electrons_per_atom": 3.0, "centre_eV": -3.72, "lower_mark_eV": -7.7, "upper_mark_eV": -1.2}, "H 1s": {"electrons_per_atom": 0.7, "centre_eV": -4.33, "lower_mark_eV": -9.7, "upper_mark_eV": -1.3}, "O 2p": {"electrons_per_atom": 4.8, "centre_eV": -3.13, "lower_mark_eV": -8.0, "upper_mark_eV": -0.2}}, "shares_within_0.3_eV_of_the_valence_band_top_percent": {"O 2p": 58, "C 2p": 34, "H 1s": 6, "the rest": 2}, "shares_within_0.3_eV_of_the_conduction_band_bottom_percent": {"H 1s": 44, "C 2p": 17, "O 2p": 1, "the rest": 38}, "shares_of_the_highest_filled_state_percent": {"O 2p": 59, "C 2p": 34, "H 1s": 6, "the rest": 2}, "shares_of_the_lowest_empty_state_percent": {"H 1s": 42, "C 2p": 18, "O 2p": 1, "the rest": 39}}, "structure": {"cell": {"a": 9.061, "b": 6.037, "c": 9.828, "beta": 114.44}, "sites": [["C", "2a", 0.0145, 0, 0.1498], ["C", "2a", 0.1856, 0.0778, 0.2447], ["C", "2a", 0.1852, 0.8217, 0.5853], ["C", "2a", 0.1956, 0.3028, 0.3201], ["C", "2a", 0.2454, 0.1521, 0.7506], ["C", "2a", 0.2926, 0.1143, 0.1604], ["C", "2a", 0.3164, 0.9861, 0.6772], ["C", "2a", 0.3716, 0.3804, 0.3656], ["C", "2a", 0.4403, 0.2365, 0.274], ["C", "2a", 0.4673, 0.8741, 0.7943], ["H", "2a", 0.0147, 0.8377, 0.1009], ["H", "2a", 0.0484, 0.6161, 0.9414], ["H", "2a", 0.0578, 0.4859, 0.7852], ["H", "2a", 0.08, 0.9103, 0.5049], ["H", "2a", 0.1108, 0.4172, 0.2381], ["H", "2a", 0.1393, 0.2313, 0.6643], ["H", "2a", 0.1444, 0.7246, 0.6572], ["H", "2a", 0.161, 0.2949, 0.4142], ["H", "2a", 0.2049, 0.0652, 0.8271], ["H", "2a", 0.2264, 0.7068, 0.5225], ["H", "2a", 0.2287, 0.2213, 0.0634], ["H", "2a", 0.2458, 0.9543, 0.3326], ["H", "2a", 0.3247, 0.9611, 0.1197], ["H", "2a", 0.3555, 0.08, 0.6024], ["H", "2a", 0.3761, 0.5567, 0.3413], ["H", "2a", 0.384, 0.6026, 0.8546], ["H", "2a", 0.4333, 0.2714, 0.9263], ["H", "2a", 0.4445, 0.3597, 0.4854], ["H", "2a", 0.4502, 0.5041, 0.1378], ["H", "2a", 0.4771, 0.6121, 0.6525], ["O", "2a", 0.3564, 0.3232, 0.8268], ["O", "2a", 0.4252, 0.749, 0.897]], "relaxed_in": "r²SCAN+rVV10", "starting_structure": "a measured one from the Crystallography Open Database"}, "ground_state": {"method": "r²SCAN+rVV10", "program": "our DFT code", "energy_above_hull_meV_per_atom": 84, "magnetic_order": "none"}, "notes_on_the_results": {"notes": ["The remaining notes are on the crystal's structure and ground state.", "Its volume ends 6% smaller than in the measured structure from which it began. The calculation leaves out thermal and zero-point expansion."]}, "run_times": {"this_property": ["Our DFT code, r²SCAN+rVV10 single point with density of states (64 atoms, 36 k-points, 441-point k-mesh for the density of states): 2.3 min on 16 vCPUs (AMD EPYC)."]}}